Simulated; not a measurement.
{"formula": "Ba5Ti2N6", "space_group": "P-1", "property": "band gap under pressure", "method": {"name": "r²SCAN, from cells of slightly less and more volume with the shape and atoms relaxed, at 0 K", "program": "dft", "known_error": "In our tests of r²SCAN on nine mostly stiff crystals without moments, the gap's dE/d ln V was on average 1.0 eV from the measured one and its dE/dP 7 meV per GPa, though a soft crystal's error per GPa can be many times that."}, "notes": ["The remaining notes are on the crystal's structure and ground state.", "The gap in r²SCAN is typically 20 to 30% too narrow, by our tests."], "caution": "Some of these results are doubtful; see the notes after them.", "structure": {"cell": {"a": 6.546, "b": 9.455, "c": 9.835, "alpha": 106.36, "beta": 101.71, "gamma": 108.93}, "sites": [["Ba", "2i", 0.0369, 0.224, 0.047], ["Ba", "2i", 0.1588, 0.3626, 0.446], ["Ba", "2i", 0.1934, 0.4834, 0.8593], ["Ba", "2i", 0.2071, 0.9464, 0.3973], ["Ba", "2i", 0.4248, 0.0906, 0.8753], ["Ti", "2i", 0.4452, 0.6529, 0.3081], ["Ti", "2i", 0.469, 0.7426, 0.7081], ["N", "2i", 0.2331, 0.7453, 0.795], ["N", "2i", 0.2432, 0.6623, 0.1491], ["N", "2i", 0.2548, 0.1986, 0.6659], ["N", "2i", 0.2632, 0.0665, 0.1767], ["N", "2i", 0.3746, 0.7175, 0.4964], ["N", "2i", 0.4557, 0.4369, 0.2734]], "relaxed_in": "r²SCAN", "starting_structure": "a calculated one from the Materials Project"}, "values": {"gap_slope_with_pressure_meV_per_GPa": 21.6, "gap_slope_with_log_volume_eV": -1.37, "least_direct_gap_slope_with_log_volume_eV": -0.93, "hydrostatic_bulk_modulus_GPa": 63.2}, "ground_state": {"method": "r²SCAN", "program": "dft", "energy_above_hull_meV_per_atom": 0, "band_gap_eV": 1.82, "magnetic_order": "none"}, "notes_on_the_results": {"notes": ["With 2% less and more volume (steps of 0.02 in ln V), and the shape and atoms relaxed, the pressure changes by +1.33 and −1.20 GPa, which is a bulk modulus of 63.2 GPa. Each 1% of volume changes a by 0.43%, b by 0.22% and c by 0.32%, and the angles too.", "The r²SCAN gap changes by +28 meV when squeezed and by −27 meV when stretched, so dE/d ln V is −1.37 eV and dE/dP is 21.6 meV per GPa.", "The least direct gap changes by +21 meV when squeezed and by −16 meV when stretched, so its dE/d ln V is −0.93 eV and its dE/dP is 14.8 meV per GPa.", "A slope of under 1 eV in the volume is within the method's error, so even its sign is unsure."]}, "run_times": {"this_property": ["r²SCAN relaxation in a fixed cell, 9 runs (26 atoms, 80 k-points): from 42 s (3 steps) to 1.7 min (5 steps) on 16 vCPUs (AMD EPYC), summing to 10 min.", "r²SCAN single point with band energies, 3 runs (26 atoms, 24 k-points): from 23 s (bands at 82 k-points) to 27 s (bands at 81 k-points) on 16 vCPUs (AMD EPYC), summing to 77 s.", "Together these used 3.1 vCPU-hours."]}}